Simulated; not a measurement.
{"formula": "Co2Ti3Nb(PO4)6", "space_group": "R3", "property": "altermagnetism and spin splitting", "method": {"name": "r²SCAN+U (U = 2.3 eV on Co and 1.4 eV on Ti)", "program": "dft", "known_error": "Its classing of a given order agreed with a second analysis for all 137 antiferromagnets in our tests, so it is as sure as the calculated order and structure."}, "notes": ["These values belong to the calculated collinear order, which may well not be the real one, and another order would have others.", "The remaining notes are on the crystal's structure and ground state.", "In our tests on oxides, the gap in r²SCAN with a U missed measured ones by 0.5 eV on average, and was about as often too wide as too narrow.", "r²SCAN+U can choose the wrong magnetic order, or give one to a crystal that really has none."], "caution": "The crystal's structure or ground state is in some doubt; see the notes after the results.", "values": {"is_altermagnet": false, "largest_spin_moment_within_a_sphere_μB": 2.58}, "structure": {"cell": {"a": 8.703, "c": 20.484}, "sites": [["Co", "3a", 0, 0, -0.0095], ["Co", "3a", 0, 0, 0.4941], ["Ti", "3a", 0, 0, 0.136], ["Ti", "3a", 0, 0, 0.3557], ["Ti", "3a", 0, 0, 0.6352], ["Nb", "3a", 0, 0, 0.8556], ["P", "9b", 0.0032, 0.2968, 0.7435], ["P", "9b", 0.007, 0.7155, 0.2449], ["O", "9b", -0.0091, 0.8104, 0.1846], ["O", "9b", 0.0132, 0.1957, 0.8043], ["O", "9b", 0.0063, 0.8075, 0.3069], ["O", "9b", 0.0213, 0.191, 0.4207], ["O", "9b", 0.0146, 0.8242, 0.9159], ["O", "9b", 0.1342, 0.4688, 0.3491], ["O", "9b", 0.167, 0.4848, 0.7396], ["O", "9b", 0.171, 0.6961, 0.235]], "relaxed_in": "r²SCAN+U (U = 2.3 eV on Co and 1.4 eV on Ti)", "starting_structure": "a calculated one from the Materials Project"}, "ground_state": {"method": "r²SCAN+U", "program": "dft", "energy_above_hull_meV_per_atom": 42, "magnetic_order": "antiferromagnetic", "kind_of_order_is_decided_in_this_method": false}, "notes_on_the_results": {"notes": ["In the calculated order, spins are opposed in all of the Co2–Ti2 pairs at 2.84 Å and in all of the Co2–Ti3 pairs at 2.89 Å. An element's sites are numbered as they come in the structure. The real crystal's pattern can be another.", "It isn't an altermagnet, since a translation takes one spin's atoms to the other's, which makes the two spins' bands the same at every k-point. None of the orders that were searched is one.", "The remaining notes are on the crystal's structure and ground state.", "The lowest calculated mixture of competing phases rests on the fitted energy of Co, with which that metal's compounds are usually off by 0.1 eV for each of its atoms, and seldom by over 0.3. Alloys and other metal-rich compounds of Co are left out in r²SCAN+U, and one of them might lower the mixture.", "The magnetic order is undecided, since the lowest states are too close to rank with confidence."]}}